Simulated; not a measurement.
{"formula": "Sc2PdSi3", "space_group": "Fmmm", "property": "relaxed structure and formation energy", "method": {"name": "r²SCAN", "program": "dft", "known_error": "On alloys and other crystals with few anions or none in our tests, it missed measured formation enthalpies by 0.05 eV per atom and volumes by 1.5% on average. Its competing phases and elements may have used any of our builds. Put on one zero, their energies agreed within 0.13 meV per atom in nine of ten, but about one magnetic run in fifty ended in another state."}, "notes": ["A learned potential took the relaxation's first steps, and DFT finished it. No distortion of lower symmetry was looked for, except any that an order of spins or orbitals brings, so the crystal may be unstable against one.", "The hull is built from a list of measured and predicted phases of these elements, in the same method. Most of those were relaxed by a learned potential and then loosely by DFT, which in a few left the potential's cell as it was.", "In our tests the cohesive energies of 22 transition metals missed by 0.4 eV per atom on average, and a compound carries its elements' errors in proportion.", "The states at the Fermi level are averaged over about 0.1 eV.", "A label such as Sc1 counts that element's sites, in the structure's order.", "The formation energy is relative to hcp Sc (ferromagnetic in r²SCAN, unlike the real metal; the moments lower that metal by about 40 meV per Sc atom), fcc Pd (ferromagnetic in r²SCAN, unlike the real metal; the moments lower that metal by about 10 meV per Pd atom) and diamond Si."], "values": {"formation_energy_eV_per_atom": -0.797, "energy_above_hull_meV_per_atom": 40, "cohesive_energy_eV_per_atom": 5.16, "band_gap_eV": 0.0, "states_at_fermi_level_per_eV_per_atom": 0.45, "unenhanced_sommerfeld_coefficient_mJ_per_K2_per_mol_of_atoms": 1.07, "density_g_per_cm3": 4.51, "volume_Å3_per_atom": 17.23, "magnetic_order": "none", "dimensions_of_bonding": 3, "is_polar": false, "nearest_neighbours_Å": {"Si–Si": 2.29, "Pd–Si": 2.31, "Sc–Si": 2.93, "Sc–Pd": 2.97}, "neighbours": {"Sc1": "4 Pd at 2.97 Å and 8 Si at 2.98 Å", "Sc2": "10 Si (2 at 2.93, 4 at 2.94 and 4 at 3.00 Å), 2 Pd at 3.01 Å and 1 Sc at 3.66 Å", "Pd": "3 Si at 2.31 Å and 6 Sc (4 at 2.97 and 2 at 3.01 Å)", "Si1": "2 Si at 2.30 Å, 1 Pd at 2.31 Å and 6 Sc (2 at 2.93 and 4 at 2.98 Å)", "Si2": "2 Si at 2.29 and 2.30 Å, 1 Pd at 2.31 Å and 6 Sc (2 at 2.94, 2 at 2.98 and 2 at 3.00 Å)"}, "lowest_mixture_of_other_formulas": [{"formula": "Sc5Pd4Si6", "space_group": "Immm", "share_of_atoms": 0.625, "formation_energy_eV_per_atom": -0.992}, {"formula": "ScSi", "space_group": "Cmcm", "share_of_atoms": 0.25, "formation_energy_eV_per_atom": -0.87, "structure_is_from": "the Materials Project"}, {"formula": "Si", "share_of_atoms": 0.125}], "energy_above_that_mixture_meV_per_atom": 40}, "structure": {"cell": {"a": 7.509, "b": 7.97, "c": 13.823}, "sites": [["Sc", "8f", 0.25, 0.25, 0.25], ["Sc", "8g", 0.2439, 0, 0], ["Pd", "8i", 0, 0, 0.3326], ["Si", "8i", 0, 0, 0.1652], ["Si", "16m", 0, 0.2503, 0.0829]], "relaxed_in": "r²SCAN", "before_relaxation": {"source": "a calculated one from the Alexandria database", "space_group": "Fmmm", "cell": {"a": 7.455, "b": 8.011, "c": 13.926}, "sites": [["Sc", "8f", 0.25, 0.25, 0.25], ["Sc", "8g", 0.2443, 0, 0], ["Pd", "8i", 0, 0, 0.3327], ["Si", "8i", 0, 0, 0.1654], ["Si", "16m", 0, 0.2495, 0.0827]]}}, "notes_on_the_results": {"notes": ["Another structure of this formula, one built by analogy with a form of Y₂PdSi₃, in space group P6/mmm, lies 6 meV per atom above the crystal.", "No lower state came from starting with parallel or opposed spins."]}, "run_times": {"relaxation_and_ground_state": ["The learned potential PET-MAD, first guess at the structure, which DFT may not use (12 atoms): 17 s on 4 vCPUs (AMD EPYC).", "r²SCAN single point, 8 runs (12 atoms): from 6 s (192 k-points, light settings) to 20 s (189 k-points, spin-polarised, light settings) on 4 vCPUs (AMD EPYC), summing to 1.9 min.", "r²SCAN single point, 5 runs: from 10 s (12 atoms, 512 k-points) to 22 s (24 atoms, 96 k-points, spin-polarised, light settings) on 16 vCPUs, summing to 77 s.", "r²SCAN relaxation (12 atoms, 192 k-points, 5 steps): 11 s on 16 vCPUs (AMD EPYC).", "r²SCAN single point with band energies (12 atoms, 243 k-points, bands at 193 k-points): 9 s on 16 vCPUs (AMD EPYC).", "Together these used 35 vCPU-minutes."]}}